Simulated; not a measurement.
{"formula": "Cu2ZnSnS4", "space_group": "Pmn2_1", "property": "point defect", "of": {"defect": "Al on Zn's site"}, "method": {"name": "DD-RSH-CAM supercell at one k-point, with the atoms held where r²SCAN left them after a search in PBEsol, and corrected for its size", "program": "VASP 6.6.1, with our DFT code for the band gap and the permittivities, and pydefect 0.10.1 for the correction", "known_error": "Seventeen donors' levels were 0.19 eV from measured ones on average, but the six deeper than 0.1 eV were 0.4 off and the worst 1.7."}, "notes": ["Those differ slightly, which adds to the error of any difference between the runs, and can by itself fail a check.", "Charges from +1 to −1 were calculated, in a supercell of 64 atoms whose images lie 11.9 Å apart. There, at one mean-value k-point, away from Γ, VASP relaxed eight defect structures with PBEsol, and then, with r²SCAN, the best at each charge that the defect held. A relaxation stops, often at its first step in the second functional, once it is predicted to gain under 4 meV more in the first or 8 meV in the second, and that gain is counted. One that runs out of steps may have up to 50 meV left. The size correction (after Kumagai and Oba) uses a static permittivity of 9.9 to 11.2 by axis, from our DFT code's perturbation theory with r²SCAN. That functional gives this crystal a direct gap of only 0.39 eV, so the permittivity is a rough one, from a coarse k-mesh that avoids the points of high symmetry.", "Only the nearest neighbours are listed, so longer bonds may be left out.", "The remaining notes are on the crystal's structure and ground state.", "A real form can lie above another if it is made at high pressure or temperature. DFT can also misrank two forms, as r²SCAN puts rutile above anatase, and hcp Co above bcc.", "r²SCAN puts Cu's and Ag's filled d levels too high, so such a compound's gap is typically 0.6 to 1.1 eV too narrow, and can close."], "caution": "Some of these results are doubtful; see the notes after them.", "values": {"host_band_gap_eV": 1.68, "stable_charges": [1, 0], "further_charges_may_be_stable": true, "transition_levels": [{"charges": "+1/0", "above_valence_band_eV": null, "below_conduction_band_eV": null}]}, "structure": {"cell": {"a": 7.607, "b": 6.615, "c": 6.304}, "sites": [["Cu", "4b", 0.2508, 0.1683, 0], ["Zn", "2a", 0, 0.3341, 0.4953], ["Sn", "2a", 0, 0.664, 0.9957], ["S", "2a", 0, 0.3177, 0.867], ["S", "2a", 0, 0.671, 0.383], ["S", "4b", 0.2432, 0.1554, 0.3628]], "relaxed_in": "r²SCAN", "starting_structure": "a calculated one from the Materials Project"}, "ground_state": {"method": "r²SCAN", "program": "our DFT code", "energy_above_hull_meV_per_atom": 10, "magnetic_order": "none"}, "notes_on_the_results": {"notes": ["VASP then ran DD-RSH-CAM on three of the defect's structures and on the perfect cell, with the atoms held. Those are the states that were stable in r²SCAN or might become so, and the hybrid hasn't tested any other charge. The valence-band top is the perfect cell's highest level, moved by r²SCAN's step from its k-point to the true top, and the gap of 1.7 eV is DD-RSH-CAM's by our DFT code. These values leave out spin–orbit coupling, which hardly changes the ground state's gap. DD-RSH-CAM's share of exact exchange falls from 100% at short range to 11% at long range, which is the inverse of the crystal's electronic permittivity, and is half way between at 0.4 Å. In our tests DD-RSH-CAM gives Cu₂O its measured gap, but makes those of CuCl, CuBr and CuI 0.5 to 0.8 eV too wide.", "As the Fermi level rises through the gap, the defect's charge goes from +1 to 0. (+1/0) isn't settled: at a charge of 0, not every starting structure settled in the search for a distortion that traps its electron. It isn't known whether the defect can turn negative.", "Counting from the valence-band top, the study from r²SCAN's energies, in HSE06's gap of 1.2 eV, has (+1/0) not settled.", "At a charge of +1, it has 4 S at 2.30 Å, where Zn had 4 S at 2.35 Å.", "These further numbers aren't settled. By DD-RSH-CAM's own states, at +1, 0 and −1, (+1/0) lies 0.16 eV inside the conduction band. The energy of so spread an electron depends on the cell. At its one k-point, the perfect crystal's lowest empty level lies 0.61 eV above the conduction-band bottom, and the electron gains up to 0.19 eV by exchange with itself.", "The remaining notes are on the crystal's structure and ground state.", "Another structure of this formula, a measured one (COD 4328658) in space group I-4, lies 8 meV per atom below the crystal."]}, "run_times": {"this_property": ["Our DFT code, r²SCAN DFPT permittivity and Born charges with their ground state (16 atoms, 120 k-points, further k-points of its own for the field's response): 2.2 min on 16 vCPUs (AMD EPYC).", "Our DFT code, RPA@r²SCAN dielectric matrix at one q-point with its ground state (16 atoms, 2 k-points, 1,323 empty bands, 150 eV screening cutoff): 31 s on 16 vCPUs (AMD EPYC).", "Our DFT code, DD-RSH-CAM single point (16 atoms, 54 k-points): 3.6 min on 16 vCPUs (AMD EPYC).", "Our DFT code, r²SCAN single point (16 atoms, 36 k-points): 27 s on 4 vCPUs (Intel Xeon).", "Our DFT code, HSE06 single point (16 atoms, 54 k-points): 2.9 min on 16 vCPUs (AMD EPYC).", "Our DFT code, r²SCAN single point with band energies (16 atoms, 64 k-points, bands at 4 k-points): 48 s on 4 vCPUs (Intel Xeon).", "Our DFT code, r²SCAN DFPT permittivity and Born charges with their ground state (16 atoms, 36 k-points): 5.3 min on 16 vCPUs (AMD EPYC).", "Our DFT code, r²SCAN DFPT Γ-point phonons with their ground state (16 atoms, 36 k-points): 75 min on 16 vCPUs (AMD EPYC).", "pydefect, finite-size charge corrections, 10 runs: 2 to 3 s each on 4 vCPUs (AMD EPYC), summing to 23 s.", "Its runs, timed or not, include those on the perfect crystal, and the semilocal search for the defect's structures."]}}